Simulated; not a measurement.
{"material": "amorphous Al₇₃Zr₁₀Si₉Li₈ oxide", "nominal_atomic_percent": {"Al": 29.03, "Li": 3.18, "O": 60.24, "Si": 3.58, "Zr": 3.98}, "how_its_cells_were_made": "The learned potential PET-MAD-S 1.6 cooled 6 melts of about 101 atoms (starting temperature 3400 to 4000 K) at 92 to 110 K/ps, with its pressure corrected to DFT's, to 45% of their starting temperature, and then to 300 K in a few ps. VASP, in r²SCAN+rVV10 without spin, then relaxed each glass's atoms and volume at 0 K. Springs kept the hot anions from pairing. So fast a quench leaves more disorder than a real glass has, and the composition may really crystallise or unmix.", "cell": "Number 2 of 6. One cell's values scatter about the glass's.", "atoms_in_the_cell": {"Al": 29, "Li": 3, "O": 59, "Si": 3, "Zr": 4}, "structure": {"method": "A learned potential's quench, last relaxed in r²SCAN+rVV10 by our DFT code.", "cubic_cell_side_angstrom": 10.247, "positions_angstrom": {"Al": [[8.52, 0.16, 3.51], [1.17, 9.52, 7.75], [9.2, 3.82, 7.26], [8.97, 3.11, 4.55], [9.19, 7.48, 3.32], [4.73, 0.94, 2.23], [3.63, 4.32, 6.26], [3.23, 7.7, 8.83], [7.73, 5.93, 5.75], [2.6, 0.39, 10.07], [0.77, 9.08, 0.99], [1.25, 2.82, 5.67], [2.46, 4.13, 1.07], [5.24, 5.3, 1.11], [0.87, 4.96, 3.15], [7.99, 8.44, 1.03], [4.65, 2.83, 0.14], [1.77, 2.75, 8.53], [4.86, 8.59, 0.79], [4.27, 9.5, 6.72], [7.54, 1.22, 0.68], [9.06, 3.57, 9.8], [8.38, 4.94, 1.98], [5.27, 6.51, 6.64], [2.89, 7.12, 2.11], [0.22, 1.89, 1.7], [6.4, 1.02, 5.09], [6.12, 3.96, 8.32], [9.44, 8.61, 6.03]], "Li": [[6.44, 3.3, 2.8], [8.81, 0.91, 6.58], [0.31, 6.23, 6.02]], "O": [[2.39, 8.55, 5.06], [0.33, 10.07, 6.22], [1.96, 0.97, 8.51], [2.16, 1.37, 5.32], [9.02, 2.2, 0.66], [1.08, 3.4, 1.86], [4.53, 0.69, 5.71], [9.63, 9.07, 4.14], [7.4, 0.71, 9.26], [5.33, 2.31, 8.69], [2.83, 3.37, 9.77], [6.85, 1.52, 6.74], [8.43, 3.48, 2.92], [3.87, 1.25, 0.66], [7.04, 6.48, 7.3], [5.43, 9.92, 8.02], [10.19, 1.01, 3.19], [2.2, 3.57, 7.0], [6.91, 9.7, 4.34], [7.85, 3.62, 8.47], [0.5, 3.74, 4.39], [5.1, 8.23, 5.86], [4.85, 7.25, 8.29], [1.17, 0.59, 0.92], [6.67, 5.2, 2.0], [7.5, 7.68, 2.67], [3.47, 6.12, 6.06], [8.22, 4.26, 5.74], [5.35, 1.8, 3.78], [2.84, 8.91, 7.55], [3.44, 9.02, 10.1], [6.43, 8.6, 0.14], [5.5, 4.47, 9.84], [0.81, 8.93, 9.47], [2.0, 6.54, 9.28], [2.0, 5.65, 1.88], [4.38, 6.89, 1.11], [9.81, 5.45, 7.54], [8.52, 7.77, 9.58], [3.6, 3.32, 4.85], [9.12, 5.09, 0.35], [5.02, 9.4, 2.33], [0.32, 7.86, 7.23], [6.21, 6.25, 4.92], [8.07, 9.16, 6.99], [3.86, 7.04, 3.61], [8.03, 10.18, 1.76], [1.93, 8.58, 2.24], [3.16, 0.89, 3.26], [8.95, 7.04, 5.17], [4.14, 3.96, 1.59], [5.17, 4.61, 7.01], [8.07, 1.53, 4.56], [9.6, 5.83, 2.9], [9.87, 2.5, 6.28], [0.11, 3.21, 8.73], [9.68, 8.17, 1.62], [1.48, 6.16, 4.43], [6.07, 1.99, 1.24]], "Si": [[6.27, 1.06, 8.17], [2.79, 7.0, 4.85], [3.75, 1.7, 4.6]], "Zr": [[5.86, 8.02, 3.89], [6.94, 8.25, 8.34], [0.02, 6.77, 8.96], [1.39, 10.07, 4.2]]}}, "density": {"method": "The volume that VASP's r²SCAN+rVV10 gave after the learned potential's quench.", "known_error": "It was 4% from the measured density (root mean square) in 45 oxide glasses and dense films.", "g_per_cm3": 3.39}, "thermal_conductivity": {"method": "Calculated by the harmonic theory of Allen and Feldman, in r²SCAN+rVV10 without spin, by our plane-wave PAW DFT code. That relaxed the cell's atoms again at its volume, to 0.003 eV/Å, and found its force constants by perturbation theory, at 500 eV and Γ. They were interpolated to 4×4×4 wavevectors, with the long-ranged forces of the Born charges. A mode's diffusivity sums its couplings to the others by the heat flux, and we gave that sum's delta function a Gaussian's standard deviation of 1.5 meV, which is four spacings of the lower half of the modes. The modes have Bose–Einstein statistics, and the structure is frozen at every temperature. Anharmonicity, the long free paths of sound waves, any electrons' heat and a film's interfaces are left out.", "known_error": "It usually reads low, and it failed its check on films. For about 55 bulk oxide glasses at room temperature, it gave a median 0.8 of the measured value, and 0.65 to 1.1 for eight in ten. About a quarter of those were measured as diffusivities, which we multiplied by our own heat capacities. For 19 oxide and nitride films the median was 0.8 too, but that range was 0.5 to 1.6, and it predicted the changes between one laboratory's films no better than assuming none. In–Zn and In–Ga–Zn oxides read 0.45 to 0.75, and no oxide of Hf or Zr could be checked. Other temperatures are nearly unchecked, and the cold values can be much lower still, as Si₃N₄'s was at 100 K.", "cautions": ["Some of these results are doubtful; see the notes after them."], "at_300_k_w_per_m_k": 1.36, "along_x_y_and_z_at_300_k_w_per_m_k": [1.4, 1.23, 1.43], "by_temperature_w_per_m_k": {"100 K": 0.529, "150 K": 0.83, "200 K": 1.06, "250 K": 1.23, "300 K": 1.36, "400 K": 1.52, "500 K": 1.61, "600 K": 1.67}, "notes_on_the_results": {"cautions": ["In this cell, halving or doubling the Gaussian changes the value at 100 K by 11%."]}}, "dielectric_response": {"method": "Perturbation theory in r²SCAN+rVV10 by our DFT code, on a shifted 2×2×2 mesh, with the ions' part from the harmonic modes at Γ. One soft mode can dominate that part in a cell.", "known_error": "These weren't themselves checked against measurements. In 356 oxide cells both constants were a median 2% above those of a method in VASP, whose static constant erred by about 25% against measured oxides. That one was 1.6 to 1.8 times too high for five of nine films with much La or Zr, and only 0.4 to 0.6 of the four highest measured constants, those of Nb₂O₅, SrTa₂O₆, LaLuO₃ and a bismuth borate.", "electronic_dielectric_constant": 2.99, "static_dielectric_constant": 8.9, "mean_born_charges_e": {"Al": 2.8, "Li": 1.08, "O": -1.9, "Si": 3.23, "Zr": 4.52}}, "run_times": ["r²SCAN+rVV10 relaxation, perturbation theory with a field and Allen–Feldman sums in our DFT code (98 atoms): 393 s on 16 vCPUs (AMD EPYC)."]}